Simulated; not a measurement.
{"formula": "MnHfF6", "space_group": "C2/m", "property": "Bader charges", "method": {"name": "r²SCAN+U+rVV10 (U = 1.7 eV on Mn), with Bader's analysis of the density", "program": "our DFT code", "known_error": "In our tests on over 100 crystals, our DFT code's and VASP's mean charges of an element differed by 0.01 e in the median, and by about 0.3 e at most, in perchlorates, where our DFT code's match a calculation with all the electrons."}, "notes": ["A Bader charge is not an oxidation state: in a salt it's usually smaller, and in an alloy it also counts how the atoms share the space.", "Our own script averages the atoms' charges, and gives any maximum of the density on a bond between two like atoms of a non-metal or metalloid to those atoms.", "The values leave out spin–orbit coupling.", "The remaining notes are on the crystal's structure and ground state.", "In our tests on five chlorides and bromides, the gap in r²SCAN with a U was up to 1.5 eV too narrow. We have tested no fluoride, whose gap may be several eV too narrow.", "r²SCAN+U+rVV10 can choose the wrong magnetic order, or give one to a crystal that really has none."], "caution": "The crystal's structure or ground state is in some doubt; see the notes after the results.", "values": {"mean_charges_e": {"Mn": 1.68, "Hf": 2.92, "F": -0.77}, "mean_basin_volumes_Å3": {"Mn": 10.4, "Hf": 9.8, "F": 14.9}}, "structure": {"cell": {"a": 5.224, "b": 8.192, "c": 5.22, "beta": 101.99}, "sites": [["Mn", "2a", 0, 0, 0], ["Hf", "2d", 0, 0.5, 0.5], ["F", "4i", 0.25, 0, 0.7418], ["F", "8j", 0.2319, 0.3424, 0.7375]], "relaxed_in": "r²SCAN+U+rVV10 (U = 1.7 eV on Mn)", "starting_structure": "a calculated one from the Alexandria database"}, "ground_state": {"method": "r²SCAN+U+rVV10", "program": "our DFT code", "energy_above_hull_meV_per_atom": 86, "magnetic_order": "ferromagnetic", "kind_of_order_is_decided_in_this_method": false}, "repeats": [{"of": "Bader's analysis", "report": ["The program critic2 divided VASP's r²SCAN+U+rVV10 density of our DFT code's structure among the atoms by Bader's method.", "Bader charges, in e, as each element's mean: Mn +1.68, Hf +2.85 and F −0.76."]}], "notes_on_the_results": {"notes": ["The remaining notes are on the crystal's structure and ground state.", "Another structure of this formula, one from the Materials Project in space group Fm-3m, lies 50 meV per atom below the crystal.", "The magnetic order is undecided, since the lowest states are too close to rank with confidence.", "The gap depends on the order: in r²SCAN+U+rVV10 and on the same k-points, another state, with opposed spins and no net moment, has a gap that is 0.38 eV wider."]}, "run_times": {"this_property": ["Our DFT code, r²SCAN+U+rVV10 single point with Bader charges (8 atoms, 392 k-points, spin-polarised): 13 s on 16 vCPUs (AMD EPYC)."]}}